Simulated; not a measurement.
{"formula": "K2NaInP2", "space_group": "Ibam", "property": "large polarons", "method": {"name": "r²SCAN+rVV10, by Fröhlich's model and Feynman's solution of it, from the band masses, the Born charges and the vibrations at Γ, with the response to a field in r²SCAN", "program": "dft", "known_error": "In our tests on six simple semiconductors and halides, the electrons' coupling lay within 20% of the value that follows from measurements in five (listed by Devreese, arXiv:cond-mat/0004497) and was half of it in CuCl (whose measured phonon we took from memory), and holes, edges of d or f bands and compounds of Pb, Bi or Po weren't tested."}, "notes": ["Spin–orbit coupling is left out. Where an edge is made of the levels of In, other than s levels, it can change that carrier's mass severalfold, and the other values change with the mass.", "Masses are in electron masses, at the polar phonons' energy from each band edge, and α is the Fröhlich coupling. The model leaves out short-range forces, which can trap a carrier whatever its α.", "Here k is in the reciprocal vectors of the cell that is given.", "The remaining notes are on the crystal's structure and ground state.", "The gap in r²SCAN+rVV10 is typically 20 to 30% too narrow, by our tests."], "structure": {"cell": {"a": 6.591, "b": 14.84, "c": 6.591}, "sites": [["K", "8j", 0.2369, 0.1765, 0], ["Na", "4a", 0, 0, 0.25], ["In", "4b", 0.5, 0, 0.25], ["P", "8j", 0.2167, 0.4004, 0]], "relaxed_in": "r²SCAN+rVV10", "starting_structure": "a measured one from the Crystallography Open Database"}, "values": {"electron_frohlich_coupling": 0.79, "electron_polaron_binding_meV": 23, "electron_polaron_mass_m_e": 0.23, "hole_frohlich_coupling": 2.52, "hole_polaron_binding_meV": 75, "hole_polaron_mass_m_e": null, "mean_longitudinal_polar_phonon_meV": 29}, "ground_state": {"method": "r²SCAN+rVV10", "program": "dft", "energy_above_hull_meV_per_atom": 0, "magnetic_order": "none"}, "notes_on_the_results": {"notes": ["ε∞ is 5.83 and ε₀ is 11.2, and 1/ε∞ − 1/ε₀, as a mean over directions, is 0.0813. The longitudinal polar modes that screen most lie between 15 and 36 meV.", "Electrons, at Γ: the conductivity mass is 0.20, and α uses ⟨√m⟩² = 0.19. Summed over the polar modes, α is 0.79, and with a mean phonon of 29 meV the length √(ħ/2mω) is 26.1 Å. The polaron is bound by 23.1 meV, and its mass is 0.23.", "Holes, at the zone-boundary point k = (0, 1, 0): the conductivity mass is 1.2, and α uses ⟨√m⟩² = 1.9. Summed over the polar modes, α is 2.52, and with a mean phonon of 29 meV the length √(ħ/2mω) is 8.3 Å. The polaron is bound by 74.8 meV, and its mass is 2.6. With the band's anisotropy, the coupling adds to the polaron's mass, to first order, as α = 3.65 would in a round band. By direction and band, the masses run from about 0.54 to 67 or more, so one mass stands for them only roughly. The band is no ellipsoid, and by a rough estimate its warping could change the polaron's mass by over a fifth. So the polaron's mass counts as no value.", "Each band within 0.12 eV of an edge is calculated out to 0.4 Å⁻¹ from it, and interpolated smoothly between the calculated directions. The conductivity mass is from the carriers' mean squared speed in those bands, by Boltzmann's weights. Their kT is set to two fifths of the phonons' energy, so that a parabolic band's current would be carried at that energy.", "For the coupling and the range of masses, a band is taken as a parabola in each direction, which understates α and the polaron's mass where it flattens further out. Where it doesn't reach the phonons' energy, the parabola is fitted where it comes nearest to that, and is rough. In the coupling, a split-off band counts by its Boltzmann factor at 300 K, or is left out if it's over 0.04 eV away and flat in some direction. A polaron's mass is the conductivity mass times the factor that Feynman's whole solution gives for the ellipsoid that best fits its band."]}, "run_times": {"this_property": ["r²SCAN+rVV10 finite-difference Γ-point phonons with their ground state (12 atoms, 48 k-points): 45 s on 16 vCPUs (AMD EPYC).", "r²SCAN DFPT permittivity and Born charges with their ground state (12 atoms, 48 k-points, further k-points of its own for the field's response): 35 s on 16 vCPUs (AMD EPYC).", "r²SCAN+rVV10 single point with band energies, 2 runs (12 atoms, 32 k-points, bands at 56 k-points): 8 to 10 s each on 16 vCPUs (AMD EPYC).", "r²SCAN+rVV10 single point with band energies (12 atoms, 32 k-points, bands at 15 k-points): 13 s on 4 vCPUs (AMD EPYC).", "r²SCAN+rVV10 single point with band energies (12 atoms, 32 k-points, bands at 169 k-points): 70 s on 4 vCPUs (Intel Xeon).", "Together these used 32 vCPU-minutes."]}}